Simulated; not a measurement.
{"formula": "AgSO4", "space_group": "C2/c", "property": "magnetic ground state among collinear orders", "method": {"name": "r²SCAN", "program": "dft", "known_error": "On insulators without a U in our tests, it told rightly whether a magnet has a net moment or is an antiferromagnet in 124 of 135, missed measured ordered moments by 0.4 μB on average, and gave an order to 9 of 22 that really have none. Its competing phases and elements may have used one too. Put on one zero, their energies agreed within 0.13 meV per atom in nine of ten, but about one magnetic run in fifty ended in another state."}, "notes": ["The moments are spins alone, and a site's is that within a sphere whose radius is about 0.4 of its atom's shortest bond.", "A label such as Ag1 counts that element's sites, in the structure's order."], "caution": "Some of these results are doubtful; see the notes after them.", "values": {"magnetic_order": "ferrimagnetic", "kind_of_order_is_decided_in_this_method": true, "net_moment_μB_per_formula_unit": 0.0, "site_moments_μB": {"Ag1": 0.42, "Ag2": -0.42, "Ag3": 0.43, "Ag4": -0.43, "O1": 0.05, "O2": 0.07, "O3": -0.05, "O4": -0.06, "O5": -0.07, "O6": -0.05, "O7": 0.06, "O8": 0.05}, "list_of_orders": [{"order": "the ground state's order (spins opposed in none of the Ag1–Ag3 pairs at 4.74 Å, all of the Ag1–Ag4 pairs at 4.74 Å and none of the Ag1–Ag1 pairs at 4.76 Å)", "energy_meV_per_magnetic_atom": -54}, {"order": "spins opposed in half of the Ag1–Ag3 pairs at 4.74 Å, half of the Ag1–Ag4 pairs at 4.74 Å and half of the Ag1–Ag1 pairs at 4.76 Å", "energy_meV_per_magnetic_atom": -53}, {"order": "spins opposed in all of the Ag1–Ag3 pairs at 4.74 Å, none of the Ag1–Ag4 pairs at 4.74 Å and all of the Ag1–Ag1 pairs at 4.76 Å", "energy_meV_per_magnetic_atom": -53}, {"order": "parallel spins", "energy_meV_per_magnetic_atom": 0}]}, "structure": {"cell": {"a": 13.017, "b": 13.772, "c": 9.507, "beta": 132.32}, "sites": [["Ag", "4a", 0, 0, 0], ["Ag", "4b", 0, 0.5, 0], ["Ag", "4c", 0.25, 0.25, 0], ["Ag", "4d", 0.25, 0.25, 0.5], ["S", "8f", 0.0285, 0.2356, 0.0556], ["S", "8f", 0.2294, 0.4764, 0.96], ["O", "8f", 0.0589, 0.2621, 0.9362], ["O", "8f", 0.0839, 0.1378, 0.1418], ["O", "8f", 0.0946, 0.3052, 0.2153], ["O", "8f", 0.1243, 0.2415, 0.5734], ["O", "8f", 0.133, 0.4282, 0.7718], ["O", "8f", 0.155, 0.4589, 0.4906], ["O", "8f", 0.1696, 0.0402, 0.5195], ["O", "8f", 0.1962, 0.1019, 0.894]], "relaxed_in": "r²SCAN", "starting_structure": "a calculated one from the Materials Cloud three-dimensional crystals database, as copied in the data set Massive Atomic Diversity"}, "ground_state": {"method": "r²SCAN", "program": "dft", "energy_above_hull_meV_per_atom": 0}, "notes_on_the_results": {"notes": ["By their coarse meshes of k-points, the list's energies can be several meV off.", "Its opposed Ag moments are equal, as in an antiferromagnet, and it counts as ferrimagnetic only because no symmetry relates their sites. Spins are opposed in all of the Ag1–Ag4 pairs at 4.74 Å and in all of the Ag2–Ag3 pairs at 4.74 Å.", "This is the lowest state found from 62 collinear starts. The list's distances and energies, per Ag, are from rougher runs with fewer k-points, on the structure relaxed from parallel spins. With the two compared states relaxed and with the full k-points, this state lies 56 meV per Ag below parallel spins. The list leaves out further states, from −51 up. In the list, the state at 0 is a metal.", "Without a U, the gap in r²SCAN of a compound with moments on an open d shell can be several times too narrow."]}}